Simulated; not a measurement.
{"formula": "Ir5Pt", "space_group": "Cmmm", "property": "relaxed structure and formation energy", "method": {"name": "r²SCAN", "program": "dft", "known_error": "On alloys and other crystals with few anions or none in our tests, it missed measured formation enthalpies by 0.05 eV per atom and volumes by 1.5% on average. Its competing phases and elements may have used any of our builds. Put on one zero, their energies agreed within 0.13 meV per atom in nine of ten, but about one magnetic run in fifty ended in another state."}, "notes": ["A learned potential took the relaxation's first steps, and DFT finished it. No distortion of lower symmetry was looked for, except any that an order of spins or orbitals brings, so the crystal may be unstable against one.", "The values with spin–orbit coupling rest on a further run, with no atom moved. All the others leave it out.", "The hull is built from a list of measured and predicted phases of these elements, in the same method. Most of those were relaxed by a learned potential and then loosely by DFT, which in a few left the potential's cell as it was.", "In our tests the cohesive energies of 22 transition metals missed by 0.4 eV per atom on average, and a compound carries its elements' errors in proportion.", "The states at the Fermi level are averaged over about 0.1 eV.", "A label such as Ir1 counts that element's sites, in the structure's order.", "The formation energy is relative to fcc Ir and fcc Pt."], "structure": {"cell": {"a": 3.856, "b": 11.606, "c": 3.857}, "sites": [["Ir", "2a", 0, 0, 0], ["Ir", "4i", 0, 0.3314, 0], ["Ir", "4j", 0, 0.1708, 0.5], ["Pt", "2c", 0.5, 0, 0.5]], "relaxed_in": "r²SCAN", "before_relaxation": {"source": "a calculated one from the Alexandria database", "space_group": "Cmmm", "cell": {"a": 3.884, "b": 11.696, "c": 3.888}, "sites": [["Ir", "2a", 0, 0, 0], ["Ir", "4i", 0, 0.331, 0], ["Ir", "4j", 0, 0.1707, 0.5], ["Pt", "2c", 0.5, 0, 0.5]]}}, "values": {"formation_energy_eV_per_atom": 0.046, "energy_above_hull_meV_per_atom": 46, "cohesive_energy_eV_per_atom": 6.84, "band_gap_eV": 0.0, "states_at_fermi_level_per_eV_per_atom": 1.03, "unenhanced_sommerfeld_coefficient_mJ_per_K2_per_mol_of_atoms": 2.43, "density_g_per_cm3": 22.24, "volume_Å3_per_atom": 14.39, "magnetic_order": "none", "formation_energy_with_spin_orbit_eV_per_atom": 0.051, "band_gap_with_spin_orbit_eV": 0.0, "states_at_fermi_level_with_spin_orbit_per_eV_per_atom": 1.04, "dimensions_of_bonding": 3, "is_polar": false, "nearest_neighbours_Å": {"Ir–Ir": 2.66, "Ir–Pt": 2.73}, "neighbours": {"Ir1": "4 Pt at 2.73 Å and 8 Ir (4 at 2.75 and 4 at 2.77 Å) [cuboctahedron]", "Ir2": "10 Ir at 2.68 to 2.75 Å and 2 Pt at 2.75 Å [cuboctahedron]", "Ir3": "10 Ir at 2.66 to 2.77 Å and 2 Pt at 2.77 Å [cuboctahedron]", "Pt": "12 Ir (4 at 2.73, 4 at 2.75 and 4 at 2.77 Å) [cuboctahedron]"}, "shortest_distances_of_other_pairs_Å": {"Pt–Pt": 3.86}, "lowest_mixture_of_other_formulas": [{"formula": "Ir", "share_of_atoms": 0.833}, {"formula": "Pt", "share_of_atoms": 0.167}], "energy_above_that_mixture_meV_per_atom": 46}, "notes_on_the_results": {"notes": ["Another structure of this formula, one from Alexandria in space group P4/mmm, lies 16 meV per atom below the crystal. That structure has a formation energy of 0.030 eV per atom and 14.4 Å³ per atom, and is listed with 6 atoms in its primitive cell. On its own mesh of k-points, that structure's gap is zero in r²SCAN.", "No lower state came from starting with parallel or opposed spins."]}, "run_times": {"relaxation_and_ground_state": ["The learned potential PET-MAD, first guess at the structure, which DFT may not use (6 atoms): 13 s on 4 vCPUs (Intel Xeon).", "r²SCAN single point, 21 runs: from 6 s (6 atoms, 400 k-points, light settings) to 32 s (6 atoms, 378 k-points, spin-polarised, light settings) on 4 vCPUs, summing to 6.5 min.", "r²SCAN relaxation (6 atoms, 480 k-points, 5 steps): 23 s on 4 vCPUs (Intel Xeon).", "r²SCAN relaxation (6 atoms, 972 k-points, 4 steps): 8 s on 16 vCPUs (AMD EPYC).", "r²SCAN single point with band energies (6 atoms, 480 k-points, bands at 375 k-points): 9 s on 16 vCPUs (Intel Xeon).", "r²SCAN single point with density of states (6 atoms, 288 k-points, 2,304-point k-mesh for the density of states): 17 s on 4 vCPUs (AMD EPYC).", "r²SCAN+SOC single point with density of states (6 atoms, 288 k-points, 2,304-point k-mesh for the density of states): 28 s on 16 vCPUs (Intel Xeon).", "Together these used 41 vCPU-minutes."]}}